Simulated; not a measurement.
{"formula": "AcNiGa2", "space_group": "Cmmm", "property": "Bader charges", "method": {"name": "r²SCAN, with Bader's analysis of the density", "program": "our DFT code", "known_error": "In our tests on over 100 crystals, our DFT code's and VASP's mean charges of an element differed by 0.01 e in the median, and by about 0.3 e at most, in perchlorates, where our DFT code's match a calculation with all the electrons."}, "notes": ["Sites are numbered by element in the order of the structure's list, and are given only where an element's atoms differ by 0.05 e or more.", "A Bader charge is not an oxidation state: in a salt it's usually smaller, and in an alloy it also counts how the atoms share the space.", "Our own script averages the atoms' charges, and gives any maximum of the density on a bond between two like atoms of a non-metal or metalloid to those atoms.", "Electrons between the atoms, as in an electride, count as an atom's unless the density has a maximum there.", "The values leave out spin–orbit coupling."], "caution": "The crystal's structure or ground state is in some doubt; see the notes after the results.", "structure": {"cell": {"a": 4.312, "b": 17.885, "c": 4.382}, "sites": [["Ac", "4i", 0, 0.3585, 0], ["Ni", "4j", 0, 0.0691, 0.5], ["Ga", "2a", 0, 0, 0], ["Ga", "2c", 0.5, 0, 0.5], ["Ga", "4j", 0, 0.2091, 0.5]], "relaxed_in": "r²SCAN", "starting_structure": "a calculated one from the Alexandria database"}, "values": {"mean_charges_e": {"Ac": 1.6, "Ni": -0.63, "Ga": -0.49}, "charges_of_unlike_sites_e": {"Ga1": -0.23, "Ga2": -0.2, "Ga3": -0.76}, "mean_basin_volumes_Å3": {"Ac": 25.6, "Ni": 16.5, "Ga": 21.2}}, "ground_state": {"method": "r²SCAN", "program": "our DFT code", "energy_above_hull_meV_per_atom": 14, "magnetic_order": "none"}, "notes_on_the_results": {"notes": ["The remaining notes are on the crystal's structure and ground state.", "Learned potentials relaxed some other structures of this formula and put them higher, and DFT didn't calculate them, so one may still be lower."]}, "run_times": {"this_property": ["Our DFT code, r²SCAN single point with Bader charges (8 atoms, 540 k-points): 53 s on 4 vCPUs (Intel Xeon)."]}}